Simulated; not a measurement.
{"formula": "MnFeGe", "space_group": "P-62m", "property": "magnetic ground state among collinear orders", "method": {"name": "r²SCAN", "program": "dft", "known_error": "On metals of V to Ni other than oxides and halides in our tests, it told rightly whether a magnet has a net moment or is an antiferromagnet in 82 of 96, made strong magnets' net moments 14% too large on average, and gave moments to 13 of 22 that have no magnetic order. Its competing phases and elements may have used one too. Put on one zero, their energies agreed within 0.13 meV per atom in nine of ten, but about one magnetic run in fifty ended in another state."}, "notes": ["The moments are spins alone, and a site's is that within a sphere whose radius is about 0.4 of its atom's shortest bond.", "A label such as Ge1 counts that element's sites, in the structure's order.", "Moments that are too large can reverse the polarisation's sign, as they do in iron.", "r²SCAN puts the magnetic metals Cr, Fe and Co too low in energy beside many of their compounds, so one that has been made can seem unstable, most of all where that element is among its competing phases.", "In our tests r²SCAN made most magnetic metals' net moments too large, a few by over half. A weak moment can be several times too large, and even a large one may not be real.", "r²SCAN's large moments on Mn made several metals' volumes over 5% too large in our tests."], "caution": "Some of these results are doubtful; see the notes after them.", "structure": {"cell": {"a": 6.561, "c": 3.167}, "sites": [["Mn", "3f", 0.388, 0, 0], ["Fe", "3g", 0.73, 0, 0.5], ["Ge", "1a", 0, 0, 0], ["Ge", "2d", "1/3", "2/3", 0.5]], "relaxed_in": "r²SCAN", "starting_structure": "a calculated one from the Alexandria database"}, "values": {"magnetic_order": "ferromagnetic", "kind_of_order_is_decided_in_this_method": true, "net_moment_μB_per_formula_unit": 5.22, "magnetisation_T": 1.55, "site_moments_μB": {"Mn": 3.32, "Fe": 2.14, "Ge1": -0.12, "Ge2": -0.14}, "spin_polarisation_at_fermi_level_percent": -67, "list_of_orders": [{"order": "parallel spins", "energy_meV_per_magnetic_atom": 0}, {"order": "spins opposed in 2/3 of the Fe–Mn pairs at 2.74 Å, none at 2.76 Å and none of the Fe–Fe pairs at 3.06 Å", "energy_meV_per_magnetic_atom": 61}, {"order": "spins opposed in none of the Fe–Mn pairs at 2.74 Å, 2/3 at 2.76 Å and 2/3 of the Fe–Fe pairs at 3.06 Å", "energy_meV_per_magnetic_atom": 130}, {"order": "spins opposed in all of the Fe–Mn pairs at 2.74 Å, 1/3 at 2.76 Å and 2/3 of the Fe–Fe pairs at 3.06 Å", "energy_meV_per_magnetic_atom": 184}, {"order": "Fe opposed to Mn (spins opposed in all of the Fe–Mn pairs at 2.74 Å, all at 2.76 Å and none of the Fe–Fe pairs at 3.06 Å)", "energy_meV_per_magnetic_atom": 240}]}, "ground_state": {"method": "r²SCAN", "program": "dft", "energy_above_hull_meV_per_atom": 31}, "notes_on_the_results": {"notes": ["By their coarse meshes of k-points, the list's energies can be several meV off.", "The polarisation is averaged over about 0.1 eV, and is negative since it favours the minority spin.", "The crystal lies 31 meV per atom above another structure of this formula, one built by analogy with a form of MnNiGe, in space group Pnma.", "This is the lowest state found from 14 collinear starts. The list's distances and energies, per Mn or Fe atom, are from rougher runs with fewer k-points, on the structure relaxed from parallel spins. With the two compared states relaxed and with the full k-points, the best other state lies 48 meV per Mn or Fe atom higher. The list leaves out further states, from +131 up."]}}